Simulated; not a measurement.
{"formula": "CsCuC2", "space_group": "P4_2/mmc", "property": "refractive index and optical absorption", "method": {"name": "r²SCAN by independent particles, moved to HSE06's gap, without excitons, local fields, phonons or spin–orbit coupling", "program": "our DFT code", "known_error": "In our tests on 54 crystals with direct gaps over 1.2 eV, it missed the refractive index measured below the gap by 3% on average, while Abbe numbers were about a quarter too high, and absorption near the edge was often only half the measured."}, "notes": ["Local fields, which are strong in a molecule or a molecular ion, would lower the index most along its bonds, and can halve the birefringence.", "The onsets share the error of HSE06's gap. In our tests on 80 compounds of Cu or Ag, HSE06 missed the measured gap by 0.35 eV on average, and was usually too narrow.", "The remaining notes are on the crystal's structure and ground state.", "In an intermetallic compound, boride, carbide or silicide of a transition metal, the gap in r²SCAN can be too wide as well as too narrow."], "values": {"refractive_index_at_long_wavelengths": 1.86, "electronic_permittivity": 3.46, "refractive_index_at_589_nm": 1.98, "refractive_index_at_589_nm_by_polarisation": {"across c": 2.1, "along c": 1.71}, "birefringence_at_long_wavelengths": 0.29, "birefringence_at_589_nm": 0.393, "abbe_number": 7.8, "onset_of_direct_absorption_at_1_per_μm_eV": 2.92, "onset_above_band_gap_eV": 0.1, "onset_of_direct_absorption_at_10_per_μm_eV": 3.28, "direct_absorption_at_589_nm_per_μm": 0, "efficiency_of_an_ideal_solar_cell_0.5_μm_thick_by_direct_absorption_percent": 5.3}, "structure": {"cell": {"a": 4.906, "c": 9.311}, "sites": [["Cs", "2e", 0, 0, 0.25], ["Cu", "2b", 0.5, 0.5, 0], ["C", "4k", 0.1271, 0.5, 0.5]], "relaxed_in": "r²SCAN", "starting_structure": "a calculated one from the Materials Cloud three-dimensional crystals database, as copied in the data set Massive Atomic Diversity"}, "ground_state": {"method": "r²SCAN", "program": "our DFT code", "energy_above_hull_meV_per_atom": 265, "magnetic_order": "none"}, "repeats": [{"of": "an absorption spectrum", "report": ["Optical spectrum by independent particles, in VASP with r²SCAN, on the structure that r²SCAN relaxed in our DFT code, without excitons, local fields, phonons or spin–orbit coupling. It takes from our DFT code what the highest bands add to ε₁. VASP's own direct gap at our DFT code's k-point is 1.82 eV, against 1.81 in our DFT code. VASP's spectrum is moved to the first run's gaps in HSE06, which weren't repeated here. VASP's usual k-meshes left some of the spectrum's values unsettled, so they are all from a denser run.", "It gives: Kane energy of the transition across the least direct gap, 0.00 eV; photon energy at which absorption reaches 1 per μm, 2.95 eV; height of the onset of absorption above the band gap, 0.13 eV; absorption coefficient at 589 nm, 0.00 per μm; spread of the onset of absorption between polarisations, 0.77 eV; refractive index at 589 nm, 1.98; birefringence at 589 nm, 0.387; electronic permittivity by independent particles, 3.45; long-wave birefringence by independent particles, 0.286; limiting solar efficiency of a film 500 nm thick, 5.0%.", "What follows moves so much on a coarser k-mesh that VASP's result doesn't count as converged, and so it is set aside: Abbe number, 8.0 (8.2 on the coarser)."]}], "notes_on_the_results": {"notes": ["Every transition is moved up by 1.01 eV, which makes the least direct gap 2.82 eV, as in HSE06. That is also its band gap.", "The transition across r²SCAN's least direct gap, at M, is forbidden or nearly so: its Kane energy 2|p|²/m is under 0.01 eV. The first transition at that point whose mean Kane energy is 1 eV or more lies 0.08 eV higher.", "Some polarisation reaches 1 per μm at 2.91 eV, and at 3.68 eV all of them do, a spread of 0.77 eV. By axis, it is first reached at 2.91 eV across c and 3.68 eV along c.", "Up to 10 eV, the mean ε₂, smoothed by 0.1 eV, has a peak of 4.2 at 4.0 eV.", "Sunlight (AM1.5G) offers 3.0 mA/cm² above the band gap of 2.82 eV, of which a film 500 nm thick on a mirror, with no reflection at its front, absorbs 2.3. With only the radiative loss of a perfect absorber with that gap, a film's efficiency would be 5.3%."]}, "run_times": {"this_property": ["Our DFT code, HSE06 single point with band energies (8 atoms, 75 k-points, bands at 5 k-points): 11 s on 16 vCPUs (AMD EPYC).", "Our DFT code, r²SCAN single point with independent-particle optics (8 atoms, 64 k-points, 77 bands, k·p interpolation between the k-points): 27 s on 4 vCPUs (AMD EPYC).", "Our DFT code, r²SCAN single point with independent-particle optics (8 atoms, 64 k-points, 1 k-point for the optics, 16 empty bands): 7 s on 4 vCPUs (AMD EPYC).", "Together these used 5.2 vCPU-minutes."]}}